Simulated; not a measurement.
{"formula": "Mg2Pd4Cu2B", "space_group": "I4/mmm", "property": "electric field gradients and quadrupole couplings", "method": {"name": "r²SCAN", "program": "our DFT code", "known_error": "In our tests on 74 crystals, 83 quadrupole couplings of various elements lay typically 10% from the measured ones, and within 25% four times in five, though small ones can be far off."}, "notes": ["The gradients are for atoms at rest. Vzz is the tensor's principal value of largest size. A coupling is the size of eQVzz/h, for the isotope's tabulated quadrupole moment Q (Stone, IAEA, INDC(NDS)-0833, 2021).", "The gradient at Pd is what is left of large parts that cancel. In our repeats of gradients over 0.3 × 10²¹ V/m² that passed our other checks, our DFT code's and VASP's sizes differed by over a quarter at 3 of 36 sites of Pd and 12 of 55 of Pt."], "caution": "Some of these results are doubtful; see the notes after them.", "structure": {"cell": {"a": 5.698, "c": 7.639}, "sites": [["Mg", "4d", 0, 0.5, 0.25], ["Pd", "8h", 0.2553, 0.2553, 0], ["Cu", "4e", 0, 0, 0.2659], ["B", "2a", 0, 0, 0]], "relaxed_in": "r²SCAN", "starting_structure": "a calculated one from the Alexandria database"}, "values": {"sites": {"Mg": {"Vzz_1e21_V_per_m2": -0.74, "asymmetry": 0.0, "isotope": "25Mg", "quadrupole_coupling_size_MHz": 3.57, "highest_NQR_line_MHz": 1.07}, "Pd": {"Vzz_1e21_V_per_m2": 3.82, "asymmetry": 0.78, "isotope": "105Pd", "quadrupole_coupling_size_MHz": 61.0, "highest_NQR_line_MHz": 16.7}, "Cu": {"Vzz_1e21_V_per_m2": -0.9, "asymmetry": 0.0, "Vzz_axis": "along c (towards a neighbouring B)", "isotope": "63Cu", "quadrupole_coupling_size_MHz": 4.8, "highest_NQR_line_MHz": 2.4}, "B": {"Vzz_1e21_V_per_m2": 0.45, "asymmetry": 0.0, "isotope": "11B", "quadrupole_coupling_size_MHz": 0.438, "highest_NQR_line_MHz": 0.219}}}, "ground_state": {"method": "r²SCAN", "program": "our DFT code", "energy_above_hull_meV_per_atom": 13, "magnetic_order": "none"}, "notes_on_the_results": {"notes": ["By Löwdin's projections, Cu's d orbitals hold 9.75 electrons, and dxy + dx²−y² − (dxz + dyz)/2 − dz² is +0.11, with z along the axis of Vzz. These counts move charge from anions to cations, so they compare only between sites with like neighbours, and to about 0.03 electron. A positive imbalance makes Vzz more positive, but uneven p orbitals, which aren't counted, often outweigh it.", "At Mg, Pd and B, a coarser mesh of k-points may change the gradient by up to a quarter, or by 0.04 × 10²¹ V/m² where it is small."]}, "run_times": {"this_property": ["Our DFT code, r²SCAN single point with electric field gradients (9 atoms, 15×15×15 k-mesh): 15 s on 16 vCPUs (AMD EPYC).", "Our DFT code, r²SCAN single point with electric field gradients (9 atoms, 1,536 k-points): 27 s on 4 vCPUs (AMD EPYC).", "Our DFT code, r²SCAN single point (9 atoms, 9×9×9 k-mesh): 21 s on 4 vCPUs (AMD EPYC).", "Together these used 7.2 vCPU-minutes."]}}